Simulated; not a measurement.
{"formula": "GaNbO4", "space_group": "P2/c", "property": "Bader charges", "method": {"name": "r²SCAN, with Bader's analysis of the density", "program": "our DFT code", "known_error": "In our tests on over 100 crystals, our DFT code's and VASP's mean charges of an element differed by 0.01 e in the median, and by about 0.3 e at most, in perchlorates, where our DFT code's match a calculation with all the electrons."}, "notes": ["A Bader charge is not an oxidation state: in a salt it's usually smaller, and in an alloy it also counts how the atoms share the space.", "Our own script averages the atoms' charges, and gives any maximum of the density on a bond between two like atoms of a non-metal or metalloid to those atoms.", "The remaining notes are on the crystal's structure and ground state.", "In a wide-gap oxide of Ti, V, Nb, Ta, Mo or W, the gap in r²SCAN is typically 0 to 15% below the measured edge of absorption, by our tests."], "values": {"mean_charges_e": {"Ga": 2.06, "Nb": 2.89, "O": -1.24}, "mean_basin_volumes_Å3": {"Ga": 7.0, "Nb": 9.0, "O": 11.9}}, "structure": {"cell": {"a": 4.612, "b": 5.575, "c": 4.95, "beta": 90.89}, "sites": [["Ga", "2e", 0, 0.1657, 0.25], ["Nb", "2f", 0.5, 0.6849, 0.25], ["O", "4g", 0.2287, 0.1135, 0.9224], ["O", "4g", 0.2717, 0.3862, 0.4205]], "relaxed_in": "r²SCAN", "starting_structure": "a calculated one from the Alexandria database"}, "ground_state": {"method": "r²SCAN", "program": "our DFT code", "energy_above_hull_meV_per_atom": 0, "magnetic_order": "none"}, "run_times": {"this_property": ["Our DFT code, r²SCAN single point with Bader charges (12 atoms, 300 k-points): 21 s on 4 vCPUs (AMD EPYC)."]}}